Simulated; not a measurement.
{"formula": "SrAl2Te4", "space_group": "P4/nbm", "property": "spin–orbit splittings at the band edges", "method": {"name": "r²SCAN with spin–orbit coupling", "program": "dft", "known_error": "In our tests on 11 semiconductors with no atom heavier than tellurium, r²SCAN's split-off energies were typically 5% under the measured ones (in Carrier and Wei, arXiv:cond-mat/0403409), while its gaps are usually too narrow, and its spin splittings have had only one test against measurement (Sakano et al., arXiv:1205.3005)."}, "notes": ["The bands, and so the gap, were made self-consistent with spin–orbit coupling, with no atom moved.", "The crystal has an inversion, which with time reversal keeps every level twofold, so no band's spins are split.", "The remaining notes are on the crystal's structure and ground state.", "The gap in r²SCAN+rVV10 is typically 20 to 30% too narrow, by our tests.", "With spin–orbit coupling a gap in r²SCAN+rVV10 is usually too narrow, so it needn't be nearer the real one than the gap without."], "structure": {"origin_choice": 2, "cell": {"a": 8.291, "c": 6.71}, "sites": [["Sr", "2a", 0.25, 0.25, 0], ["Al", "2c", 0.75, 0.25, 0], ["Al", "2d", 0.75, 0.25, 0.5], ["Te", "8m", 0.077, 0.923, 0.2495]], "relaxed_in": "r²SCAN+rVV10", "starting_structure": "a guess, made by putting other elements into another crystal's structure, and relaxing or resizing it with learned potentials"}, "values": {"r²SCAN_gap_without_the_coupling_eV": 1.88, "r²SCAN_gap_with_the_coupling_eV": 1.68, "valence_top_at": "Γ", "conduction_bottom_at": "Γ", "valence_spin_splitting_meV": 0, "valence_spin_splitting_coefficient_α_eV_Å": 0, "conduction_spin_splitting_meV": 0, "conduction_spin_splitting_coefficient_α_eV_Å": 0}, "ground_state": {"method": "r²SCAN+rVV10", "program": "dft", "energy_above_hull_meV_per_atom": 0, "magnetic_order": "none"}, "notes_on_the_results": {"notes": ["Without the coupling, neither edge is a threefold level that lies clear of the other bands, so no split-off energy is given."]}, "run_times": {"this_property": ["r²SCAN single point, 2 runs (14 atoms): 11 s (24 k-points) and 18 s (96 k-points) on 4 vCPUs (AMD EPYC).", "r²SCAN single point with band energies (14 atoms, 24 k-points, bands at 35 k-points): 8 s on 16 vCPUs (AMD EPYC).", "r²SCAN single point with band energies, 2 runs (14 atoms, 24 k-points): 11 s (bands at 8 k-points) and 18 s (bands at 18 k-points) on 4 vCPUs (AMD EPYC).", "r²SCAN+SOC single point with band energies (14 atoms, 24 k-points, with a search for the band edges over many further k-points): 16 s on 16 vCPUs (AMD EPYC).", "Together these used 10 vCPU-minutes."]}}